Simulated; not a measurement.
{"formula": "ZrMoO5", "space_group": "C2/c", "property": "Seebeck coefficient against doping and temperature", "of": {"carriers": "holes"}, "method": {"name": "Boltzmann equation at a constant relaxation time, on HSE06's bands with spin–orbit coupling, as our own script fitted them to its levels and r²SCAN's", "program": "The DFT code and BoltzTraP2 26.3.1", "known_error": "In our only tests with gaps over 1 eV in r²SCAN, on three oxides and TiCoSb, whose gaps reach 2.2 eV, it fell short of all 14 measured coefficients, typically by a third."}, "notes": ["BoltzTraP2 interpolated the bands from 469 k-points that symmetry leaves distinct, and misses further points near the edges by about 2 meV.", "Each mass is that of one parabolic band with as many holes and the same conductivity or Seebeck coefficient.", "While one sign of carrier conducts, the coefficient depends on how the relaxation time changes with energy, and not on its length. The second set of values has scattering in proportion to the density of states, which in doped crystals missed measurements by more, nearly always falling short, and sometimes had the wrong sign.", "The highest power factor is sought among the dopings of 10¹⁷ to 10²¹ per cm³ that give the coefficient the carriers' own sign, and leave the Fermi level within 0.5 eV of the gap.", "Doping only moves the Fermi level in the static crystal's bands, which is crude at 10²¹ per cm³. Phonon drag and polarons are left out, and whether the crystal can be so doped or so heated isn't calculated.", "The remaining notes are on the crystal's structure and ground state.", "The gap in r²SCAN is typically 20 to 30% too narrow, by our tests."], "caution": "Some of these results are doubtful; see the notes after them.", "values": {"net_doping_per_cm3": [1e+18, 1e+19, 1e+20, 1e+21], "seebeck_coefficient_microvolt_per_K": {"300 K": [688, 489, 290, 81], "600 K": [721, 522, 323, 111], "900 K": [738, 539, 340, 132]}, "seebeck_coefficient_with_scattering_by_density_of_states_microvolt_per_K": {"300 K": [704, 507, 313, 114], "600 K": [750, 551, 352, 135], "900 K": [756, 558, 358, 142]}, "seebeck_coefficient_by_axis_microvolt_per_K": {"best conducting": {"300 K": [688, 490, 290, 81], "600 K": [721, 522, 323, 111], "900 K": [738, 539, 340, 131]}, "second": {"300 K": [596, 398, 198, 6], "600 K": [667, 469, 273, 130], "900 K": [796, 598, 406, 278]}, "third": {"300 K": [601, 403, 202, -2], "600 K": [664, 467, 269, 120], "900 K": [795, 597, 405, 283]}}, "conductivity_over_relaxation_time_1e18_per_ohm_m_s": {"300 K": [0.044, 0.44, 4.4, 43], "600 K": [0.043, 0.43, 4.2, 41], "900 K": [0.04, 0.4, 3.9, 37]}, "conductivity_over_relaxation_time_by_axis_1e18_per_ohm_m_s": {"best conducting": {"300 K": [0.13, 1.3, 13, 130], "600 K": [0.13, 1.3, 13, 120], "900 K": [0.12, 1.2, 12, 110]}, "second": {"300 K": [0.00041, 0.004, 0.036, 0.12], "600 K": [0.00021, 0.0021, 0.02, 0.12], "900 K": [0.00019, 0.0019, 0.019, 0.18]}, "third": {"300 K": [0.00026, 0.0026, 0.024, 0.079], "600 K": [0.00014, 0.0014, 0.013, 0.077], "900 K": [0.00012, 0.0012, 0.012, 0.11]}}, "fermi_level_below_the_valence_band_top_eV": {"300 K": [-0.15, -0.09, -0.03, 0.07], "600 K": [-0.33, -0.22, -0.09, 0.07], "900 K": [-0.53, -0.35, -0.17, 0.05]}, "conductivity_mass_in_electron_masses": {"300 K": [0.64, 0.64, 0.64, 0.65], "600 K": [0.66, 0.66, 0.66, 0.69], "900 K": [0.71, 0.71, 0.72, 0.77]}, "seebeck_mass_in_electron_masses": {"300 K": [4.5, 4.5, 4.4, 2.8], "600 K": [2.9, 2.9, 2.8, 2.0], "900 K": [2.2, 2.2, 2.2, 1.7]}, "highest_power_factor_over_relaxation_time_1e10_W_per_m_K2_s": {"300 K": 49, "600 K": 67, "900 K": 74}, "doping_at_that_power_factor_per_cm3": {"300 K": 3e+20, "600 K": 4e+20, "900 K": 5e+20}, "seebeck_coefficient_at_that_power_factor_microvolt_per_K": {"300 K": 182, "600 K": 188, "900 K": 193}, "gap_of_these_bands_eV": 3.58}, "structure": {"cell": {"a": 8.261, "b": 8.178, "c": 7.812, "beta": 119.01}, "sites": [["Zr", "4a", 0, 0, 0], ["Mo", "4e", 0, 0.385, 0.25], ["O", "4e", 0, 0.9515, 0.25], ["O", "8f", -0.0128, 0.2568, 0.062], ["O", "8f", 0.2016, 0.5059, 0.3435]], "relaxed_in": "r²SCAN", "starting_structure": "a calculated one from the Alexandria database"}, "ground_state": {"method": "r²SCAN", "program": "dft", "energy_above_hull_meV_per_atom": 88, "magnetic_order": "none"}, "notes_on_the_results": {"notes": ["The bands are r²SCAN's, corrected by a fit to HSE06's own levels at 39 k-points. Near the edges the fit misses a point that is left out of it by about 2 meV, on average.", "The bands have a gap of 3.58 eV, against a gap of 2.49 eV in r²SCAN with spin–orbit coupling.", "Within 0.3 eV of their top, the valence bands have maxima at the zone-boundary point k = (0, 1, 0) (one valley). Here k is in the reciprocal axes of the conventional cell. Valleys with a barrier of under 15 meV between them count as one.", "The values without an axis are for grains of all orientations side by side. In so low a symmetry the axes are the conductivity's principal ones, which are found anew at each doping and temperature. It can conduct under 5% as well along the second and along the third as it does at best, so the coefficient there is of little use."]}, "run_times": {"this_property": ["r²SCAN+SOC single point with band energies, 8 runs (14 atoms, 45 k-points): from 11 s (bands at 8 k-points) to 39 s (bands at 121 k-points) on 16 vCPUs (AMD EPYC), summing to 3.5 min.", "Gaussian-process model of a hybrid's correction to the bands, 3 runs: 2 to 4 s each on 4 vCPUs (AMD EPYC), summing to 9 s.", "HSE06+SOC single point with band energies, 2 runs (14 atoms, 18 k-points, light settings): 50 s (bands at 13 k-points) and 87 s (bands at 18 k-points) on 16 vCPUs (AMD EPYC).", "BoltzTraP2, band interpolation and Boltzmann transport (14 atoms, 9 bands, 469 irreducible k-points): 6 s on 4 vCPUs (AMD EPYC).", "BoltzTraP2, band interpolation and search for valleys (14 atoms, 9 bands, 469 irreducible k-points): 4 s on 4 vCPUs (AMD EPYC).", "Together these used 95 vCPU-minutes."]}}